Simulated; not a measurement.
{"formula": "Fe2Pd6Au", "space_group": "C2/m", "property": "Mössbauer parameters", "of": {"nucleus": "197Au"}, "method": {"name": "r²SCAN", "program": "dft", "known_error": "Those of linear gold(I) were 11 to 38% too small, and those of square-planar gold(III) up to 1.9 mm/s off, most of all where the measured one is near zero. These runs use the DFT code's usual PAW data, as the ground state did."}, "notes": ["The hyperfine field rests on the calculated magnetic order, leaves out its orbital and dipolar parts, which can be as large, and isn't given as a value. It has hardly been tested at this nucleus, and may be several times off.", "Spin–orbit coupling is left out, which can move the gradients at and beside Au. In our tests it moved some heavy elements' by next to nothing, and Bi's in Bi₂Se₃ by over half.", "The gradients are those of the magnetic state, whose order, uneven filling of the orbitals or slight distortion can give a site a gradient or an asymmetry that the structure's symmetry forbids.", "The remaining notes are on the crystal's structure and ground state.", "r²SCAN puts the magnetic metals Cr, Fe and Co too low in energy beside many of their compounds, so one that has been made can seem unstable, most of all where that element is among its competing phases.", "r²SCAN can give a metal moments that are too large, or that the real one lacks, and can choose the wrong order."], "values": {"sites": {"Au": {"isomer_shift_mm_per_s": null, "quadrupole_splitting_mm_per_s": -1.26, "Vzz_1e21_V_per_m2": -11.6, "asymmetry": 0.38, "Vzz_axis": "at 42° to its shortest bond (to Pd)", "contact_hyperfine_field_T": null}}}, "structure": {"cell": {"a": 8.658, "b": 3.9, "c": 8.232, "beta": 107.27}, "sites": [["Fe", "4i", 0.3246, 0, 0.7681], ["Pd", "4i", 0.0023, 0, 0.3318], ["Pd", "4i", 0.3325, 0, 0.445], ["Pd", "4i", 0.3331, 0, 0.1127], ["Au", "2a", 0, 0, 0]], "relaxed_in": "r²SCAN", "starting_structure": "a calculated one from the Alexandria database"}, "ground_state": {"method": "r²SCAN", "program": "dft", "energy_above_hull_meV_per_atom": 22, "magnetic_order": "ferromagnetic"}, "notes_on_the_results": {"notes": ["The parameters are for atoms at rest. Velocities are for the γ ray of 77.3 keV. The splitting has the sign of eQVzz, for the ground level's tabulated quadrupole moment Q of +547 mb (Stone, IAEA, INDC(NDS)-0833, 2021).", "At Au the isomer shift comes out as +2.24 mm/s.", "At Au the calculation gives a contact hyperfine field of −55.1 T, counted as positive along the crystal's net spin moment.", "By Löwdin's projections in the DFT code, Au's d orbitals hold 9.70 electrons, and dxy + dx²−y² − (dxz + dyz)/2 − dz² is −0.01, with z along the axis of Vzz. These counts move charge from anions to cations, so they compare only between sites with like neighbours, and to about 0.03 electron. A positive imbalance makes Vzz more positive, but uneven p orbitals, which aren't counted, often outweigh it.", "The isomer shift is against a source in Pt, from the density at the nucleus by a straight line that is fitted to the measured shifts of 12 sites. It misses those by nearly a fifth of their range, so the shift isn't given as a value."]}, "run_times": {"this_property": ["r²SCAN single point with electric field gradients (9 atoms, 3,072 k-points, spin-polarised): 3.1 min on 16 vCPUs (Intel Xeon).", "r²SCAN single point with electric field gradients on a coarser k-mesh as a check (9 atoms, 1,512 k-points, spin-polarised): 2.1 min on 16 vCPUs (Intel Xeon).", "r²SCAN single point (9 atoms, 675 k-points, spin-polarised): 62 s on 16 vCPUs (AMD EPYC).", "Together these used 99 vCPU-minutes."]}}